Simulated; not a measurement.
{"series": "A film of tetragonal (P4mm) BaTiO₃ (001), 17 cation planes thick, ending in BaO, at the polar bulk's lattice, between two like electrodes, with La in place of all the outermost cations at the top face", "what_changes": "both electrodes", "about": "These values are gathered from the members' own records, and the series may have further members that aren't given here. A pair of members is compared in the methods that have both. The methods disagree on it if two put it in opposite orders, each by more than any stated margin, and it's otherwise too close to tell if one is within that margin. Signs are counted likewise. A percentage is null where the mean size is within the margin. Agreement between methods doesn't show that they're right.", "quantities": [{"quantity": "the electron barrier at the top electrode, with the polarisation pointing away from it, with HSE06's band edges, in eV", "methods_and_checks": ["Each is a shorted, periodic stack at 0 K, relaxed in r²SCAN+rVV10 in VASP from one domain, with interfaces that the learned potential PET-MAD proposed. The other methods are single points on that structure. The electrodes are strained onto the film, by amounts and in cells that can differ between members. An alloy is one ordered arrangement. A stack with an electrode of pure Fe, Co or Ni has collinear spin, and any other has no spin, even if it's magnetic. A barrier is the distance from the Fermi level to the film's band edge, extrapolated to its outermost cations along the straight line of the electrostatic potential at its middle's atoms, whose slope is the field. In a polar (001) fluorite that line is fitted with a tail from each face, which falls to 31% a plane, so its field is the one that the middle would have without the faces' distortions. The values with HSE06's edges are r²SCAN+rVV10's, moved by HSE06's shift of the edge in the film's bulk, so for one bulk their changes are r²SCAN+rVV10's own. These ideal interfaces miss our marks against measured ones, which are rough, oxidised and full of defects. Our 52 barriers with HSE06's edges are a mean of 0.6 eV (28%) off, counting three that we couldn't calculate as wholly wrong, and their changes between electrodes 0.47 eV (94%), with 71% of signs right. In GaN the Fermi level always came out too near the valence band, by up to 1.2 eV. In our own tests, HSE06 in the whole stack differed from its edges alone by a mean of 0.15 eV, and by up to 0.7 (25%). An electrode twice as thick moved two stacks' barriers by up to 0.07 eV (3%), and Quantum ESPRESSO matched VASP's PBEsol barriers to a mean of 0.01 eV (under 1%). Faces of nearly the same energy can have very different barriers, and the search can miss a lower one. Between HfO₂, Hf₀.₅Zr₀.₅O₂ and ZrO₂ on one electrode, beyond the usual shift between those films, 30% of the barriers differed by over 0.25 eV (14% of their mean), and the worst by 2.5 eV, which can reverse the change on switching. So such a difference may come from the face that was found, and not from the film or electrode."], "members": [{"member": "Pt(001)", "note": "Its cell has 16 Å², with an electrode strained by up to 1%. Polarised upwards: Its polarisation reversed.", "HSE06's edges on r²SCAN+rVV10's line-up": 1.41}, {"member": "RuO₂-ended SrRuO₃(001)", "note": "Its cell has 16 Å², with an electrode strained by up to 1%. Polarised upwards: Its polarisation reversed. It has doubts on spin, carriers that may spill into the film in r²SCAN+rVV10 and a band edge that may pin a lower method.", "HSE06's edges on r²SCAN+rVV10's line-up": 0.77}]}, {"quantity": "the electron barrier at the top electrode, with the polarisation pointing away from it, in eV", "methods_and_checks": ["Each is a shorted, periodic stack at 0 K, relaxed in r²SCAN+rVV10 in VASP from one domain, with interfaces that the learned potential PET-MAD proposed. The other methods are single points on that structure. The electrodes are strained onto the film, by amounts and in cells that can differ between members. An alloy is one ordered arrangement. A stack with an electrode of pure Fe, Co or Ni has collinear spin, and any other has no spin, even if it's magnetic. A barrier is the distance from the Fermi level to the film's band edge, extrapolated to its outermost cations along the straight line of the electrostatic potential at its middle's atoms, whose slope is the field. In a polar (001) fluorite that line is fitted with a tail from each face, which falls to 31% a plane, so its field is the one that the middle would have without the faces' distortions. These ideal interfaces miss our marks against measured ones, which are rough, oxidised and full of defects. Our 52 barriers with HSE06's edges are a mean of 0.6 eV (28%) off, counting three that we couldn't calculate as wholly wrong, and their changes between electrodes 0.47 eV (94%), with 71% of signs right. In GaN the Fermi level always came out too near the valence band, by up to 1.2 eV. In our own tests, HSE06 in the whole stack differed from its edges alone by a mean of 0.15 eV, and by up to 0.7 (25%). An electrode twice as thick moved two stacks' barriers by up to 0.07 eV (3%), and Quantum ESPRESSO matched VASP's PBEsol barriers to a mean of 0.01 eV (under 1%). Faces of nearly the same energy can have very different barriers, and the search can miss a lower one. Between HfO₂, Hf₀.₅Zr₀.₅O₂ and ZrO₂ on one electrode, beyond the usual shift between those films, 30% of the barriers differed by over 0.25 eV (14% of their mean), and the worst by 2.5 eV, which can reverse the change on switching. So such a difference may come from the face that was found, and not from the film or electrode."], "members": [{"member": "Pt(001)", "note": "Its cell has 16 Å², with an electrode strained by up to 1%. Polarised upwards: Its polarisation reversed.", "r²SCAN+rVV10": 1.02, "PBEsol": 0.86, "LDA": 0.79, "RPBE": 0.92}, {"member": "RuO₂-ended SrRuO₃(001)", "note": "Its cell has 16 Å², with an electrode strained by up to 1%. Polarised upwards: Its polarisation reversed. It has doubts on spin, carriers that may spill into the film in r²SCAN+rVV10 and a band edge that may pin a lower method.", "r²SCAN+rVV10": 0.38, "PBEsol": 0.2, "LDA": 0.17, "RPBE": 0.27, "TASK": 0.52}], "agreement": {"margin": 0.05, "all methods": {"on_each_member's_sign": {"agree": 2, "disagree": 0}, "on_each_pair's_order": {"agree": 1, "disagree": 0}}, "PBEsol against r²SCAN+rVV10": {"on_each_member's_sign": {"agree": 2, "disagree": 0}, "on_each_pair's_order": {"agree": 1, "disagree": 0}, "mean_difference": -0.17, "mean_absolute_difference_as_percent_of_the_mean_size": 24.3, "mean_absolute_difference_in_changes_between_members_as_percent_of_their_mean_size": 3.1}, "LDA against r²SCAN+rVV10": {"on_each_member's_sign": {"agree": 2, "disagree": 0}, "on_each_pair's_order": {"agree": 1, "disagree": 0}, "mean_difference": -0.22, "mean_absolute_difference_as_percent_of_the_mean_size": 31.4, "mean_absolute_difference_in_changes_between_members_as_percent_of_their_mean_size": 3.1}, "RPBE against r²SCAN+rVV10": {"on_each_member's_sign": {"agree": 2, "disagree": 0}, "on_each_pair's_order": {"agree": 1, "disagree": 0}, "mean_difference": -0.105, "mean_absolute_difference_as_percent_of_the_mean_size": 15.0, "mean_absolute_difference_in_changes_between_members_as_percent_of_their_mean_size": 1.6}}}, {"quantity": "the upward polarisation in the film's middle, as a share of the bulk's at the same strain, after relaxing from the upward state", "methods_and_checks": ["Each is a shorted, periodic stack at 0 K, relaxed in r²SCAN+rVV10 in VASP from one domain, with interfaces that the learned potential PET-MAD proposed. The other methods are single points on that structure. The electrodes are strained onto the film, by amounts and in cells that can differ between members. An alloy is one ordered arrangement. A stack with an electrode of pure Fe, Co or Ni has collinear spin, and any other has no spin, even if it's magnetic. The barriers' changes on switching also miss our mark. Eight are a mean of 0.7 eV (130%) from measured ones, which is worse than guessing no change. SrRuO₃'s screening length on BaTiO₃ is 2.1 and 3.4 times two measured ones. An electrode twice as thick moved two stacks' changes by 0.05 eV (14 and 10%). Faces of nearly the same energy can have very different barriers, and the search can miss a lower one. Between HfO₂, Hf₀.₅Zr₀.₅O₂ and ZrO₂ on one electrode, beyond the usual shift between those films, 30% of the barriers differed by over 0.25 eV (14% of their mean), and the worst by 2.5 eV, which can reverse the change on switching. So such a difference may come from the face that was found, and not from the film or electrode."], "members": [{"member": "Pt(001)", "note": "Its cell has 16 Å², with an electrode strained by up to 1%. Polarised upwards: Its polarisation reversed.", "r²SCAN+rVV10": -1.04}, {"member": "RuO₂-ended SrRuO₃(001)", "note": "Its cell has 16 Å², with an electrode strained by up to 1%. Polarised upwards: Its polarisation reversed. It has doubts on spin, carriers that may spill into the film in r²SCAN+rVV10 and a band edge that may pin a lower method.", "r²SCAN+rVV10": -0.93}]}, {"quantity": "the downward polarisation in the film's middle, as a share of the bulk's at the same strain, after relaxing from the downward state", "methods_and_checks": ["Each is a shorted, periodic stack at 0 K, relaxed in r²SCAN+rVV10 in VASP from one domain, with interfaces that the learned potential PET-MAD proposed. The other methods are single points on that structure. The electrodes are strained onto the film, by amounts and in cells that can differ between members. An alloy is one ordered arrangement. A stack with an electrode of pure Fe, Co or Ni has collinear spin, and any other has no spin, even if it's magnetic. The barriers' changes on switching also miss our mark. Eight are a mean of 0.7 eV (130%) from measured ones, which is worse than guessing no change. SrRuO₃'s screening length on BaTiO₃ is 2.1 and 3.4 times two measured ones. An electrode twice as thick moved two stacks' changes by 0.05 eV (14 and 10%). Faces of nearly the same energy can have very different barriers, and the search can miss a lower one. Between HfO₂, Hf₀.₅Zr₀.₅O₂ and ZrO₂ on one electrode, beyond the usual shift between those films, 30% of the barriers differed by over 0.25 eV (14% of their mean), and the worst by 2.5 eV, which can reverse the change on switching. So such a difference may come from the face that was found, and not from the film or electrode."], "members": [{"member": "Pt(001)", "note": "Its cell has 16 Å², with an electrode strained by up to 1%. Polarised upwards: Its polarisation reversed.", "r²SCAN+rVV10": 1.05}, {"member": "RuO₂-ended SrRuO₃(001)", "note": "Its cell has 16 Å², with an electrode strained by up to 1%. Polarised upwards: Its polarisation reversed. It has doubts on spin, carriers that may spill into the film in r²SCAN+rVV10 and a band edge that may pin a lower method.", "r²SCAN+rVV10": 0.92}]}]}